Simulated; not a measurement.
{"formula": "YAcO2Se", "space_group": "P4mm", "property": "lattice thermal conductivity", "of": {"temperature_K": 300}, "method": {"name": "the phonons' Boltzmann equation with three-phonon, four-phonon and isotope scattering, and wave-like tunnelling between branches, on forces from r²SCAN", "program": "The DFT code, phono3py 4.13 and FourPhonon 1.3, with our own scripts for the force constants", "known_error": "In our test of r²SCAN near 300 K on 44 crystals that are bonded in three dimensions, it lay typically 13% above single crystals' measured values and 50% above polycrystals', and one in ten was off by a factor of 2."}, "notes": ["Y and Ac are ordered here on sites with like surroundings, over which a real sample may mix them at random. The conductivity is the ordered model's. Scattering by disorder is left out, so the disordered alloy's may be several times lower, above all where it mixes unlike masses.", "The conductivity is a mean over directions, for the perfect lattice as it is at 0 K, whether or not that survives to this temperature.", "The force constants were fitted to the forces in 138 randomly displaced supercells, with Born charges found by perturbation theory with r²SCAN.", "The strongest bonds set the cubic forces' share, which says little of a loosely held atom.", "The carriers' medians are weighted by the heat that each mode carries, and that of the free path needn't be the product of the other two. These medians follow whichever modes still carry the heat, so more scattering can raise them.", "The carriers' speed along a direction is only its part that way, and the figures that name no direction are of the mean.", "Branches are counted from the lowest at each wavevector.", "The phonons' mesh has 2,475 wavevectors, and a listed mode's share of the heat is that of all its equivalent wavevectors together. The modes nearest Γ also stand for the longer waves that the mesh misses, so their shares, and those of the lowest frequencies, depend on the mesh.", "Tunnelling between branches is in the conductivity, and is left out of the shares of the heat and of the medians.", "The grains' walls are taken to scatter every phonon. The values by axis within one grain include tunnelling.", "Ac is taken as one isotope, and the defects that radioactive decay leaves in a real crystal, which lower its conductivity, are left out.", "Wavevectors q are in the reciprocal axes of the conventional cell.", "The vibrations are calculated without spin–orbit coupling, which can shift them with such heavy atoms.", "The remaining notes are on the crystal's structure and ground state.", "The gap in r²SCAN is typically 20 to 30% too narrow, by our tests.", "With spin–orbit coupling a gap in r²SCAN is usually too narrow, so it needn't be nearer the real one than the gap without."], "structure": {"cell": {"a": 4.192, "c": 6.45}, "sites": [["Y", "1a", 0, 0, 0], ["Ac", "1b", 0.5, 0.5, 0.3406], ["O", "2c", 0.5, 0, 0.1194], ["Se", "1a", 0, 0, 0.5661]], "relaxed_in": "r²SCAN", "starting_structure": "a calculated one from the Alexandria database"}, "values": {"conductivity_W_per_m_K": 13, "conductivity_by_axis_W_per_m_K": {"a": 16, "b": 16, "c": 7.8}, "isotopically_pure_conductivity_W_per_m_K": 14, "conductivity_in_100_nm_grains_W_per_m_K": 7.1, "conductivity_by_axis_within_one_100_nm_grain_W_per_m_K": {"a": 9.1, "b": 9.1, "c": 3.2}, "frequency_below_which_heat_is_carried_in_100_nm_grains_cm-1": {"50%": 66, "90%": 221}, "percent_of_heat_by_the_lowest_three_branches_in_100_nm_grains": 73, "lattice_thermal_diffusivity_mm2_per_s": 8.4, "isochoric_heat_capacity_MJ_per_m3_K": 1.6, "heat_carriers": {"median_free_path_nm": 99, "median_speed_km_per_s": 2.4, "median_lifetime_ps": 36, "percent_of_heat_capacity_that_carries_half_the_heat": 2.2}, "heat_carriers_along_the_best_direction": {"median_speed_km_per_s": 2.1, "median_lifetime_ps": 32, "percent_of_heat_capacity_that_carries_half_the_heat": 1.4}, "heat_carriers_along_the_worst_direction": {"median_speed_km_per_s": 1.8, "median_lifetime_ps": 66, "percent_of_heat_capacity_that_carries_half_the_heat": 0.31}, "frequency_below_which_heat_is_carried_cm-1": {"50%": 48, "90%": 168}, "percent_of_heat_by_frequency_cm-1": {"0 to 50": 53, "50 to 100": 32, "100 to 150": 3, "150 to 200": 6, "200 to 250": 1, "250 to 300": 1, "over 300": 4}, "percent_of_heat_by_branch": {"1": 34, "2": 29, "3": 22, "4": 1, "5": 1, "6": 0, "7 to 15": 13}, "modes_that_carry_the_most_heat": [{"branch": 1, "at": "q = (1/15, 0, 1/11)", "equivalent_wavevectors": 8, "frequency_cm-1": 15, "speed_km_per_s": 2.5, "lifetime_ps": 320, "percent_of_heat": 2.6}, {"branch": 3, "at": "q = (1/15, 0, 0)", "equivalent_wavevectors": 4, "frequency_cm-1": 26, "speed_km_per_s": 4.7, "lifetime_ps": 110, "percent_of_heat": 2.0}, {"branch": 3, "at": "q = (1/15, 0, 1/11)", "equivalent_wavevectors": 8, "frequency_cm-1": 29, "speed_km_per_s": 4.2, "lifetime_ps": 76, "percent_of_heat": 1.9}, {"branch": 2, "at": "q = (1/15, 1/15, 1/11)", "equivalent_wavevectors": 8, "frequency_cm-1": 22, "speed_km_per_s": 2.7, "lifetime_ps": 170, "percent_of_heat": 1.6}, {"branch": 3, "at": "q = (0, 0, 1/11)", "equivalent_wavevectors": 2, "frequency_cm-1": 19, "speed_km_per_s": 4.1, "lifetime_ps": 270, "percent_of_heat": 1.6}, {"branch": 2, "at": "q = (1/15, 0, 2/11)", "equivalent_wavevectors": 8, "frequency_cm-1": 23, "speed_km_per_s": 2.6, "lifetime_ps": 170, "percent_of_heat": 1.2}, {"branch": 3, "at": "q = (1/15, 1/15, 1/11)", "equivalent_wavevectors": 8, "frequency_cm-1": 39, "speed_km_per_s": 4.4, "lifetime_ps": 49, "percent_of_heat": 1.2}, {"branch": 2, "at": "q = (1/15, 1/15, 0)", "equivalent_wavevectors": 4, "frequency_cm-1": 21, "speed_km_per_s": 2.8, "lifetime_ps": 210, "percent_of_heat": 1.1}], "heat_capacity_weighted_anharmonic_linewidth_percent_of_frequency": 1.3, "cubic_forces_at_classical_thermal_displacements_percent_of_harmonic": 14, "four_phonon_percent_of_heat_carrying_phonons_scattering": 5, "tunnelling_percent_of_conductivity": 1}, "ground_state": {"method": "r²SCAN", "program": "dft", "energy_above_hull_meV_per_atom": 18, "magnetic_order": "none"}, "notes_on_the_results": {"notes": ["The conductivity would be 6% higher without four-phonon scattering, and 4% lower in the relaxation-time approximation.", "Our own correction for the longest sound waves, which phono3py's mesh samples poorly, gives 7% of the conductivity.", "By the fitted force constants, the lowest optical mode at Γ is 104 cm⁻¹, moving the atoms mostly perpendicular to c, with 81% of its kinetic energy on Se; and the lowest mode of the waves that double the cell, at Z, is 20 cm⁻¹, moving the atoms mostly perpendicular to c, with 56% of its kinetic energy on Ac, 18% on Se and 18% on Y. Under 40 cm⁻¹ the fit can be off by tens of cm⁻¹, and can hide a weak instability. A mode can be low because its atoms are heavy, so these shares needn't show which atom is held most loosely.", "A separate calculation of its harmonic spectrum, by frozen waves, found no imaginary mode at its own wavevectors."]}, "run_times": {"this_property": ["Drawing of randomly displaced supercells: 1 s on 4 vCPUs (AMD EPYC).", "r²SCAN single point, 142 runs: from 19 s (20 atoms, 4 k-points) to 95 s (30 atoms, 2×2×2 k-mesh) on 4 vCPUs (Intel Xeon), summing to 1.7 h.", "r²SCAN DFPT permittivity and Born charges with their ground state (5 atoms, 96 k-points, 384-point k-mesh for the field's response in a reduced basis, 800-point k-mesh for the sum of the electric susceptibility): 2.1 min on 4 vCPUs (Intel Xeon).", "phono3py and FourPhonon, phonon Boltzmann transport with three-phonon scattering and randomly sampled four-phonon processes, after a fit of force constants to given forces (5 atoms, 2,475 three-phonon q-points): 3.8 min on 16 vCPUs (AMD EPYC).", "Together these used 8.1 vCPU-hours."]}}